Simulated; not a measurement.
{"formula": "Ca3Au2Bi2", "space_group": "Cmmm", "property": "Mössbauer parameters", "of": {"nucleus": "197Au"}, "method": {"name": "r²SCAN+rVV10", "program": "dft", "known_error": "Those of linear gold(I) were 11 to 38% too small, and those of square-planar gold(III) up to 1.9 mm/s off, most of all where the measured one is near zero."}, "notes": ["Spin–orbit coupling is left out, which can move the gradients at and beside Au and Bi. In our tests it moved some heavy elements' by next to nothing, and Bi's in Bi₂Se₃ by over half.", "The line was fitted to shifts from −1.47 to +2.45 mm/s, so one outside that range may be further off."], "structure": {"cell": {"a": 4.47, "b": 22.611, "c": 3.651}, "sites": [["Ca", "2a", 0, 0, 0], ["Ca", "4i", 0, 0.1702, 0], ["Au", "4j", 0, 0.2856, 0.5], ["Bi", "4j", 0, 0.4166, 0.5]], "relaxed_in": "r²SCAN+rVV10", "starting_structure": "a calculated one from the Alexandria database"}, "values": {"sites": {"Au": {"isomer_shift_mm_per_s": null, "quadrupole_splitting_mm_per_s": 3.77, "Vzz_1e21_V_per_m2": 35.2, "asymmetry": 0.27, "Vzz_axis": "along c"}}}, "ground_state": {"method": "r²SCAN+rVV10", "program": "dft", "energy_above_hull_meV_per_atom": 31, "magnetic_order": "none"}, "notes_on_the_results": {"notes": ["The parameters are for atoms at rest. Velocities are for the γ ray of 77.3 keV. The splitting has the sign of eQVzz, for the ground level's tabulated quadrupole moment Q of +547 mb (Stone, IAEA, INDC(NDS)-0833, 2021).", "At Au the isomer shift comes out as +4.97 mm/s.", "By Löwdin's projections in the DFT code, Au's d orbitals hold 9.69 electrons, and dxy + dx²−y² − (dxz + dyz)/2 − dz² is −0.02, with z along the axis of Vzz. These counts move charge from anions to cations, so they compare only between sites with like neighbours, and to about 0.03 electron. A positive imbalance makes Vzz more positive, but uneven p orbitals, which aren't counted, often outweigh it.", "The isomer shift is against a source in Pt, from the density at the nucleus by a straight line that is fitted to the measured shifts of 12 sites. It misses those by nearly a fifth of their range, so the shift isn't given as a value."]}, "run_times": {"this_property": ["r²SCAN+rVV10 single point with electric field gradients (7 atoms, 2,160 k-points): 2.5 min on 4 vCPUs (Intel Xeon).", "r²SCAN+rVV10 single point with electric field gradients on a coarser k-mesh as a check (7 atoms, 960 k-points): 1.9 min on 4 vCPUs (Intel Xeon).", "r²SCAN+rVV10 single point (7 atoms, 528 k-points): 31 s on 4 vCPUs (AMD EPYC).", "Together these used 20 vCPU-minutes."]}}